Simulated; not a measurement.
{"material": "amorphous Cu₅₁La₄₉", "nominal_atomic_percent": {"Cu": 51.0, "La": 49.0}, "how_its_cells_were_made": "The learned potential PET-MAD-S 1.6 cooled 6 melts of about 100 atoms (starting temperature 1300 to 1500 K) at 10 to 11 K/ps, with its pressure corrected to DFT's, to 45% of their starting temperature, and then to 300 K in a few ps. VASP, in r²SCAN at one k-point, without spin, then relaxed each glass's atoms and volume at 0 K. So fast a quench leaves more disorder than a real glass has, and the composition may really crystallise or unmix.", "cell": "Number 5 of 6. One cell's values scatter about the glass's.", "atoms_in_the_cell": {"Cu": 51, "La": 49}, "structure": {"method": "A learned potential's quench, relaxed in r²SCAN by VASP.", "cubic_cell_side_angstrom": 13.424, "positions_angstrom": {"Cu": [[12.42, 12.46, 3.75], [3.46, 0.89, 6.41], [3.83, 13.41, 0.56], [11.86, 11.16, 1.65], [1.2, 0.01, 7.8], [4.25, 12.11, 2.63], [0.74, 7.95, 1.52], [1.78, 7.26, 11.42], [0.15, 8.8, 6.88], [7.43, 12.15, 13.1], [1.39, 10.81, 7.77], [9.43, 13.24, 7.92], [8.58, 6.63, 0.29], [10.84, 6.05, 8.25], [7.39, 9.34, 8.73], [8.55, 0.96, 12.57], [2.83, 8.22, 0.18], [7.31, 13.07, 6.83], [12.88, 4.05, 13.06], [10.32, 10.9, 3.64], [5.25, 0.31, 8.07], [9.52, 0.5, 10.32], [12.39, 4.19, 7.72], [13.28, 6.49, 7.61], [9.27, 6.76, 6.29], [9.55, 8.14, 8.59], [6.59, 3.65, 1.8], [2.16, 9.48, 5.79], [7.2, 5.04, 5.89], [2.7, 9.71, 11.27], [2.16, 12.13, 12.51], [5.08, 9.85, 9.93], [1.48, 4.62, 7.49], [4.07, 8.04, 6.04], [11.22, 8.26, 6.74], [10.46, 3.85, 9.36], [5.36, 4.21, 9.86], [0.93, 1.21, 10.19], [4.55, 2.67, 0.5], [1.8, 4.02, 3.24], [10.73, 3.19, 3.63], [3.08, 3.38, 5.59], [5.47, 8.08, 8.13], [2.54, 6.57, 2.35], [3.08, 5.34, 10.07], [3.78, 3.43, 11.52], [9.1, 2.96, 11.16], [12.92, 12.74, 13.42], [8.27, 2.72, 3.5], [13.23, 6.6, 12.75], [10.05, 8.39, 4.37]], "La": [[6.14, 2.1, 5.49], [1.76, 6.31, 5.13], [4.56, 5.33, 7.27], [9.93, 0.08, 2.02], [11.64, 1.62, 12.07], [4.87, 7.33, 11.19], [8.18, 8.83, 11.55], [9.88, 0.47, 5.13], [7.43, 2.13, 8.82], [11.95, 1.33, 8.55], [5.53, 1.05, 11.7], [0.35, 2.38, 5.72], [10.33, 11.01, 9.41], [8.94, 10.26, 6.31], [9.5, 3.52, 0.84], [10.52, 5.76, 11.63], [5.82, 7.07, 1.21], [3.09, 2.46, 8.69], [6.73, 7.98, 5.16], [8.7, 5.79, 3.36], [10.84, 8.37, 1.42], [12.94, 1.75, 2.39], [3.38, 1.58, 3.14], [0.13, 9.5, 12.73], [3.2, 12.31, 9.72], [10.18, 11.57, 12.68], [9.62, 3.56, 6.4], [2.46, 8.17, 8.68], [6.68, 0.75, 1.67], [0.06, 11.89, 10.39], [12.88, 5.4, 1.99], [11.81, 5.71, 5.15], [2.67, 5.11, 0.06], [3.66, 9.12, 3.19], [7.77, 5.92, 8.76], [7.15, 12.05, 10.02], [13.03, 9.16, 3.94], [5.07, 10.89, 6.99], [4.81, 4.93, 3.53], [0.34, 4.68, 10.29], [12.31, 8.35, 9.63], [1.31, 11.83, 1.89], [6.68, 4.43, 12.41], [2.09, 12.26, 5.18], [1.71, 1.68, 12.95], [4.75, 10.7, 13.17], [12.26, 11.48, 6.53], [6.75, 11.89, 3.99], [7.95, 9.89, 1.8]]}}, "density": {"method": "The volume that VASP's r²SCAN gave after the learned potential's quench.", "known_error": "Against 31 measured amorphous metals it was 3% high on average, and its root-mean-square error in a change was 9%.", "g_per_cm3": 6.9}, "resistivity": {"method": "Calculated by the Kubo–Greenwood formula, in r²SCAN without spin, by our plane-wave PAW DFT code, at 500 eV on a shifted 3×3×3 mesh. The formula's delta function is broadened to a half-width of 0.1 eV at 1/e of its height. The conductivity is averaged over the axes. The structure is VASP's relaxed one, with no thermal motion, so the temperature enters only by the Fermi function. Spin–orbit coupling, localisation beyond the cell, and a real sample's impurities, voids and surfaces are left out.", "known_error": "It narrowly missed our bar on 93 measured amorphous metals with under 40% of Mn, Fe and Co. It was about 10% low on average, and the root-mean-square error of the logarithm was 26% (32% among films), against 53% for one constant. By a split made afterwards, the 71 that are based on transition metals give 21% against 28%, with 83% of clearly different pairs in the right order, where our bar is 85%. All ten that measure over 300 µΩ cm came out at 0.4 to 0.7 of that. Only one of the 93 held nitrogen, and none was a boride or phosphide of an early transition metal.", "at_300_k_microohm_cm": 152.0, "at_other_broadenings_microohm_cm": {"0.05 eV": 157.0, "0.2 eV": 150.0, "0.4 eV": 144.0}, "notes_on_the_results": {"cautions": ["Among the checked alloys that were calculated at 100 to 200 µΩ cm, one constant did as well as this method (22%), so a small difference from another such alloy may not be real."]}}, "density_of_states": {"method": "Our sums over the same levels, in r²SCAN without spin, by our plane-wave PAW DFT code, each broadened by exp(−x²/s²) with s = 0.15 eV, and counting both spins.", "known_error": "It wasn't checked against measurements. A measured Sommerfeld coefficient is larger than the bare one, by the electrons' coupling to vibrations and spins.", "at_the_fermi_level_per_ev_and_atom": 0.86}, "run_times": ["r²SCAN ground state and Kubo–Greenwood sums in our DFT code (100 atoms): 775 s on 16 vCPUs (AMD EPYC)."]}